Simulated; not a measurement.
{"formula": "BaRhZnIn", "space_group": "R3m", "property": "orbital make-up of the electronic states", "method": {"name": "r²SCAN, with Löwdin's projections of the states", "program": "our DFT code", "known_error": "In our tests on 61 crystals, our DFT code and VASP agreed within 0.05 eV on a centre and 1 point on a share nine times in ten, but another choice of orbitals often changes a share by 10 to 60% of itself, and typically moves a centre by 0.1 eV, or by 0.3 for an early metal's d and 0.7 for a metal's p."}, "notes": ["Our DFT code projects the states on free atoms' orbitals, made orthogonal by Löwdin's method, and our own script averages over energy, so counts and shares are approximate.", "A shell's centre is the mean energy of the middle 80% of its filled states, over all its element's atoms, and its marks are the means around their 10% and 90% points. Its count includes its share of the bonds, so a formally empty shell has one too.", "In our tests against measurement (in arXiv:1505.05245 and arXiv:2007.11150), r²SCAN put the d states of Zn and Cd 1.6 to 3.2 eV too high.", "Energies are from the Fermi level, and states are counted down to −12 eV, or −17 for Ba 5p, Zn 3d, In 5s and In 5p. A shell may have gaps between its marks, so its centre is a mean and needn't be a level. Weight in a distant band can pull a mark far out, and the centre too.", "Densities of states are of both spins, and are converged to about 5%, except beside narrow peaks and in dips. Those at the Fermi level are averaged over about 0.1 eV, so beside a steep edge they take in its tail.", "The rest of the states lies in shells that aren't named, such as most elements' outer s, or in no orbital, as between the atoms. Most metals' empty p shells aren't projected on, so their neighbours' counts and shares take in part of that weight.", "The empty d shell of Ba is projected on for the shares, and not for the counts.", "The d shell of Ba is wide enough to take in part of the neighbours' states, so its weight at the Fermi level can be too high.", "These states are calculated without spin–orbit coupling, which would split Ba 5p and In 5p."], "values": {"filled_shells": {"Ba 5p": {"electrons_per_atom": 6.0, "centre_eV": -13.93, "lower_mark_eV": -14.1, "upper_mark_eV": -13.8}, "Rh 4d": {"electrons_per_atom": 8.8, "centre_eV": -1.91, "lower_mark_eV": -3.5, "upper_mark_eV": -1.0}, "Zn 3d": {"electrons_per_atom": 10.0, "centre_eV": -7.31, "lower_mark_eV": -7.5, "upper_mark_eV": -7.1}, "In 5s": {"electrons_per_atom": 1.5, "centre_eV": -5.5, "lower_mark_eV": -7.8, "upper_mark_eV": -1.5}, "In 5p": {"electrons_per_atom": 2.6, "centre_eV": -2.33, "lower_mark_eV": -6.3, "upper_mark_eV": -0.3}}, "states_at_the_fermi_level_per_eV_per_atom": 0.83, "mean_states_per_eV_per_atom_in_ranges_from_the_fermi_level": {"−1.5 to 0 eV": 0.64, "−0.3 to 0 eV": 0.57, "0 to 0.3 eV": 0.68, "0 to 1.5 eV": 0.66}, "shares_at_the_fermi_level_percent": {"In 5p": 39, "Ba 5d": 23, "Rh 4d": 21, "In 5s": 2, "the rest": 15}, "states_at_the_fermi_level_per_eV_per_atom_of_its_element": {"Ba 5d": 0.77, "Rh 4d": 0.68, "Zn 3d": 0.014, "In 5s": 0.056, "In 5p": 1.3}}, "structure": {"cell": {"a": 4.44, "c": 18.409}, "sites": [["Ba", "3a", 0, 0, 0], ["Rh", "3a", 0, 0, 0.2024], ["Zn", "3a", 0, 0, 0.5371], ["In", "3a", 0, 0, 0.8086]], "relaxed_in": "r²SCAN", "starting_structure": "a calculated one from the Alexandria database"}, "ground_state": {"method": "r²SCAN", "program": "our DFT code", "energy_above_hull_meV_per_atom": 88, "magnetic_order": "none"}, "notes_on_the_results": {"notes": ["Within 1.5 eV of the Fermi level the density of states, per eV and atom and averaged over about 0.1 eV, is highest (1.33) at the lower end of that range. Within 1.5 eV of the Fermi level it is lowest (0.33) at −0.40 eV."]}, "run_times": {"this_property": ["Our DFT code, r²SCAN single point with density of states, 2 runs (4 atoms, 10×10×10 k-mesh, 18×18×18 k-mesh for the density of states): 23 to 27 s each on 16 vCPUs (AMD EPYC).", "Of these, the runs added for the analysis of the shells (methods run: r²SCAN) used 7.2 vCPU-minutes.", "Of these, the runs added for the analysis of the Fermi level (methods run: r²SCAN) used 6.1 vCPU-minutes.", "A calculation may also rest on runs that weren't added for it."]}}